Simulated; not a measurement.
{"formula": "CaPt3In2", "space_group": "P6/mmm", "property": "relaxed structure and formation energy", "method": {"name": "r²SCAN", "program": "our DFT code", "known_error": "On alloys and other crystals with few anions or none in our tests, it missed measured formation enthalpies by 0.05 eV per atom and volumes by 1.5% on average. Its competing phases and elements may have used any of our builds. Put on one zero, their energies agreed within 0.13 meV per atom in nine of ten, but about one magnetic run in fifty ended in another state."}, "notes": ["A learned potential took the relaxation's first steps, and DFT finished it. No distortion of lower symmetry was looked for, except any that an order of spins or orbitals brings, so the crystal may be unstable against one.", "The values with spin–orbit coupling rest on a further run, with no atom moved. All the others leave it out. In our tests on six compounds, our DFT code and VASP differed by 0.01 eV per atom on average in the coupling's effect on the formation energy.", "The hull is built from a list of measured and predicted phases of these elements, in the same method. Most of those were relaxed by a learned potential and then loosely by DFT, which in a few left the potential's cell as it was.", "In our tests the cohesive energies of 22 transition metals missed by 0.4 eV per atom on average, and a compound carries its elements' errors in proportion.", "The states at the Fermi level are averaged over about 0.1 eV.", "The formation energy is relative to fcc Ca, fcc Pt and tetragonal In.", "Our list of phases has no other structure of this formula, so none was compared."], "values": {"formation_energy_eV_per_atom": -0.721, "energy_above_hull_meV_per_atom": 95, "cohesive_energy_eV_per_atom": 4.71, "band_gap_eV": 0.0, "states_at_fermi_level_per_eV_per_atom": 0.29, "unenhanced_sommerfeld_coefficient_mJ_per_K2_per_mol_of_atoms": 0.69, "density_g_per_cm3": 11.64, "volume_Å3_per_atom": 20.33, "magnetic_order": "none", "formation_energy_with_spin_orbit_eV_per_atom": -0.69, "band_gap_with_spin_orbit_eV": 0.0, "states_at_fermi_level_with_spin_orbit_per_eV_per_atom": 0.31, "dimensions_of_bonding": 3, "is_polar": false, "nearest_neighbours_Å": {"Pt–In": 2.71, "Ca–In": 3.31}, "neighbours": {"Ca": "6 In at 3.31 Å, 12 Pt at 3.58 Å and 2 Ca at 4.29 Å", "Pt": "4 In at 2.71 Å, 4 Pt at 2.86 Å and 4 Ca at 3.58 Å [distorted icosahedron]", "In": "6 Pt at 2.71 Å, 3 Ca at 3.31 Å and 3 In at 3.31 Å"}, "lowest_mixture_of_other_formulas": [{"formula": "CaPt2", "space_group": "Fd-3m", "share_of_atoms": 0.5, "formation_energy_eV_per_atom": -1.024, "structure_is_from": "the Materials Project"}, {"formula": "PtIn2", "space_group": "Fm-3m", "share_of_atoms": 0.5, "formation_energy_eV_per_atom": -0.608, "structure_is_from": "the Materials Project"}], "energy_above_that_mixture_meV_per_atom": 95}, "structure": {"cell": {"a": 5.729, "c": 4.29}, "sites": [["Ca", "1a", 0, 0, 0], ["Pt", "3g", 0.5, 0, 0.5], ["In", "2c", "1/3", "2/3", 0]], "relaxed_in": "r²SCAN", "before_relaxation": {"source": "a calculated one from the Alexandria database", "space_group": "P6/mmm", "cell": {"a": 5.739, "c": 4.374}, "sites": [["Ca", "1a", 0, 0, 0], ["Pt", "3g", 0.5, 0, 0.5], ["In", "2c", "1/3", "2/3", 0]]}}, "notes_on_the_results": {"notes": ["No lower state came from starting with parallel spins."]}, "run_times": {"relaxation_and_ground_state": ["The learned potential PET-MAD, first guess at the structure, which DFT may not use (6 atoms): 13 s on 4 vCPUs (AMD EPYC).", "Our DFT code, r²SCAN single point, 5 runs (6 atoms): from 7 s (288 k-points, light settings) to 15 s (972 k-points) on 4 vCPUs (Intel Xeon), summing to 56 s.", "Our DFT code, r²SCAN relaxation (6 atoms, 441 k-points, 4 steps): 14 s on 4 vCPUs (Intel Xeon).", "Our DFT code, r²SCAN relaxation (6 atoms, 972 k-points, 4 steps): 13 s on 16 vCPUs (Intel Xeon).", "Our DFT code, r²SCAN single point with band energies (6 atoms, 441 k-points, bands at 166 k-points): 17 s on 4 vCPUs (Intel Xeon).", "Our DFT code, r²SCAN single point with density of states (6 atoms, 175 k-points, 1,400-point k-mesh for the density of states): 10 s on 4 vCPUs (Intel Xeon).", "Our DFT code, r²SCAN+SOC single point with density of states (6 atoms, 175 k-points, 1,400-point k-mesh for the density of states): 15 s on 16 vCPUs (Intel Xeon).", "Together these used 15 vCPU-minutes."]}}